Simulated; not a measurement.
{"formula": "Ba6RhP2I3", "space_group": "C2/m", "property": "orbital make-up of the electronic states", "method": {"name": "r²SCAN+rVV10, with Löwdin's projections of the states", "program": "our DFT code", "known_error": "In our tests on 61 crystals, our DFT code and VASP agreed within 0.05 eV on a centre and 1 point on a share nine times in ten, but another choice of orbitals often changes a share by 10 to 60% of itself, and typically moves a centre by 0.1 eV, or by 0.3 for an early metal's d and 0.7 for a metal's p."}, "notes": ["Our DFT code projects the states on free atoms' orbitals, made orthogonal by Löwdin's method, and our own script averages over energy, so counts and shares are approximate.", "A shell's centre is the mean energy of the middle 80% of its filled states, over all its element's atoms, and its marks are the means around their 10% and 90% points. Its count includes its share of the bonds, so a formally empty shell has one too.", "Energies are from the valence-band top, and states are counted down to −12 eV, or −17 for Ba 5p, P 3p and I 5p. A shell may have gaps between its marks, so its centre is a mean and needn't be a level. Weight in a distant band can pull a mark far out, and the centre too.", "The shares of the highest filled and the lowest empty state are means over any states that are degenerate with them. Those within 0.3 eV can differ, since a flatter band nearby can outweigh that state.", "The empty d shell of Ba is projected on for the shares, and not for the counts.", "The d shell of Ba is wide enough to take in part of the neighbours' states, so its weight in the filled states can be too high.", "These states are calculated without spin–orbit coupling, which would split Ba 5p and I 5p.", "The remaining notes are on the crystal's structure and ground state.", "In our tests on compounds of Rh, Ir, Pd, Pt or Au with oxygen or a halogen, the gap in r²SCAN+rVV10 was typically 30 to 50% narrower than HSE06's, which may itself be too wide."], "caution": "Some of these results are doubtful; see the notes after them.", "values": {"filled_shells": {"Ba 5p": {"electrons_per_atom": 6.0, "centre_eV": -12.74, "lower_mark_eV": -13.1, "upper_mark_eV": -12.5}, "Rh 4d": {"electrons_per_atom": 9.2, "centre_eV": -0.48, "lower_mark_eV": -0.7, "upper_mark_eV": -0.3}, "P 3p": {"electrons_per_atom": 5.0, "centre_eV": -0.38, "lower_mark_eV": -1.0, "upper_mark_eV": -0.1}, "I 5p": {"electrons_per_atom": 5.7, "centre_eV": -3.37, "lower_mark_eV": -3.8, "upper_mark_eV": -2.9}}, "shares_within_0.3_eV_of_the_valence_band_top_percent": {"P 3p": 46, "Ba 5d": 25, "Rh 4d": 12, "I 5p": 2, "the rest": 14}, "shares_within_0.3_eV_of_the_conduction_band_bottom_percent": {"Ba 5d": 77, "P 3p": 4, "Rh 4d": 3, "I 5p": 1, "the rest": 16}, "shares_of_the_highest_filled_state_percent": {"Ba 5d": 39, "P 3p": 8, "I 5p": 4, "Rh 4d": 1, "the rest": 48}, "shares_of_the_lowest_empty_state_percent": {"Ba 5d": 79, "P 3p": 3, "the rest": 17}}, "structure": {"cell": {"a": 8.065, "b": 13.967, "c": 8.69, "beta": 108.03}, "sites": [["Ba", "4i", 0.2588, 0, 0.802], ["Ba", "8j", 0.2282, 0.1624, 0.1973], ["Rh", "2a", 0, 0, 0], ["P", "4g", 0, 0.3335, 0], ["I", "2d", 0, 0.5, 0.5], ["I", "4h", 0, 0.1688, 0.5]], "relaxed_in": "r²SCAN+rVV10", "starting_structure": "a calculated one from the Alexandria database"}, "ground_state": {"method": "r²SCAN+rVV10", "program": "our DFT code", "energy_above_hull_meV_per_atom": 0, "magnetic_order": "none"}, "notes_on_the_results": {"notes": ["The highest energy at which Ba 5p holds most of the states is −12.24 eV, and the next band begins 4.45 eV above that.", "The rest of the states lies in shells that aren't named, such as most elements' outer s, or in no orbital, as between the atoms. At the highest filled state it is so large that the named shells are a poor description. Most metals' empty p shells aren't projected on, so their neighbours' counts and shares take in part of that weight."]}, "run_times": {"this_property": ["Our DFT code, r²SCAN+rVV10 single point with density of states, 2 runs (12 atoms, 48 k-points, 567-point k-mesh for the density of states): 1.8 to 1.9 min each on 16 vCPUs (Intel Xeon).", "Of these, the runs added for the analysis of the shells (methods run: r²SCAN+rVV10) used 28 vCPU-minutes.", "Of these, the runs added for the analysis of the band edges (methods run: r²SCAN+rVV10) used 30 vCPU-minutes.", "A calculation may also rest on runs that weren't added for it."]}}